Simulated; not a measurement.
{"formula": "Fe2VSi", "space_group": "Fm-3m", "property": "Bader charges", "method": {"name": "r²SCAN, with Bader's analysis of the density", "program": "our DFT code", "known_error": "In our tests on over 100 crystals, our DFT code's and VASP's mean charges of an element differed by 0.01 e in the median, and by about 0.3 e at most, in perchlorates, where our DFT code's match a calculation with all the electrons."}, "notes": ["A Bader charge is not an oxidation state: in a salt it's usually smaller, and in an alloy it also counts how the atoms share the space.", "Our own script averages the atoms' charges, and gives any maximum of the density on a bond between two like atoms of a non-metal or metalloid to those atoms.", "Electrons between the atoms, as in an electride, count as an atom's unless the density has a maximum there.", "The remaining notes are on the crystal's structure and ground state.", "r²SCAN can give a metal moments that are too large, or that the real one lacks, and can choose the wrong order."], "caution": "The crystal's structure or ground state is in some doubt; see the notes after the results.", "values": {"mean_charges_e": {"Fe": -0.38, "V": 1.01, "Si": -0.26}, "mean_basin_volumes_Å3": {"Fe": 11.4, "V": 9.0, "Si": 12.6}}, "structure": {"cell": {"a": 5.629}, "sites": [["Fe", "8c", 0.25, 0.25, 0.25], ["V", "4a", 0, 0, 0], ["Si", "4b", 0.5, 0.5, 0.5]], "relaxed_in": "r²SCAN", "starting_structure": "a calculated one from the Materials Project"}, "ground_state": {"method": "r²SCAN", "program": "our DFT code", "energy_above_hull_meV_per_atom": 0, "magnetic_order": "antiferromagnetic"}, "notes_on_the_results": {"notes": ["The remaining notes are on the crystal's structure and ground state.", "In its magnetic order, a distortion strains the crystal by up to 2.4%, which is averaged out in the structure that is given."]}, "run_times": {"this_property": ["Our DFT code, r²SCAN single point with Bader charges (8 atoms, 972 k-points, spin-polarised): 31 s on 4 vCPUs (AMD EPYC)."]}}